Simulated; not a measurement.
{"formula": "Cd2Ge2As3P", "space_group": "C2", "property": "point defect", "of": {"defect": "As vacancy", "site": ["As", "4c", 0.2505, 0.2608, 0.7244]}, "method": {"name": "HSE06 supercell at one k-point, with the atoms held where r²SCAN+rVV10 left them after a search in PBEsol, and corrected for its size", "program": "VASP 6.6.1, with our DFT code for the band gap and the permittivities, and pydefect 0.10.1 for the correction", "known_error": "Seven anion vacancies' levels were 0.5 eV from measured ones on average."}, "notes": ["Charges from +3 to −3 were calculated, in a supercell of 48 atoms whose images lie 10.9 Å apart. There, at one mean-value k-point, away from Γ, VASP relaxed 20 defect structures with PBEsol, and then, with r²SCAN+rVV10, the best at each charge that the defect held. A relaxation stops, often at its first step in the second functional, once it is predicted to gain under 4 meV more in the first or 8 meV in the second, and that gain is counted. One that runs out of steps may have up to 50 meV left. The size correction (after Kumagai and Oba) uses a static permittivity of 13.7 to 14.2 by axis, from our DFT code's perturbation theory with r²SCAN. That functional gives this crystal a direct gap of only 0.45 eV, so the permittivity is a rough one, from a coarse k-mesh that avoids the points of high symmetry. Of two sites it is on the one that is lowest at a charge of +3, by 0.05 eV in PBEsol. Its other charges were started only there, and on another site its levels may differ.", "Only the nearest neighbours are listed, so longer bonds may be left out."], "caution": "Some of these results are doubtful; see the notes after them.", "structure": {"cell": {"a": 12.538, "b": 5.921, "c": 5.879, "beta": 117.47}, "sites": [["Cd", "4c", 0.1205, 0, 0.8608], ["Ge", "4c", 0.1236, 0.5125, 0.3781], ["As", "2a", 0, 0.2878, 0], ["As", "4c", 0.2505, 0.2608, 0.7244], ["P", "2b", 0, 0.7225, 0.5]], "relaxed_in": "r²SCAN+rVV10", "starting_structure": "a calculated one from the Open Quantum Materials Database"}, "values": {"host_band_gap_eV": 0.82, "stable_charges": null, "transition_levels": [{"charges": "+1/0", "above_valence_band_eV": null, "below_conduction_band_eV": null}, {"charges": "0/-1", "above_valence_band_eV": null, "below_conduction_band_eV": null}]}, "ground_state": {"method": "r²SCAN+rVV10", "program": "our DFT code", "energy_above_hull_meV_per_atom": 2, "magnetic_order": "none"}, "notes_on_the_results": {"notes": ["VASP then ran HSE06 on four of the defect's structures and on the perfect cell, with the atoms held. Those are the states that were stable in r²SCAN or might become so, and the hybrid hasn't tested any other charge. The valence-band top is the perfect cell's highest level, moved by r²SCAN's step from its k-point to the true top, and the gap of 0.8 eV is HSE06's by our DFT code.", "A carrier is widely spread in the hybrid. In so small a cell its exchange with itself and the size correction then make its level too deep, so that isn't settled. In our tests such acceptors came out 0.15 to 0.35 eV deeper than measured.", "As the Fermi level rises through the gap, the defect's charge seems to go from +1 to 0, then −1. (+1/0) isn't settled, and came out 0.25 eV above the valence-band top and 0.57 eV below the conduction-band bottom. (0/−1) isn't settled, and came out 0.40 eV above the valence-band top and 0.41 eV below the conduction-band bottom.", "Counting from the valence-band top, the study from r²SCAN+rVV10's energies, in the same gap, has (0/−1) at 0.18 eV.", "At a charge of +1, its 2 nearest Ge (at first 2.43 Å away) move by 0.1 to 0.4 Å inwards, and its 2 nearest Cd (at first 2.63 Å away) move about 0.05 Å outwards. At a charge of 0, with one unpaired electron and 59% of the atoms' spin on two Ge, three As and one P, one Cd atom nearby moves 1.1 Å towards the site, and then has 2 As at 2.79 to 2.98 Å, 1 P at 2.80 Å and 2 Ge at 2.98 to 3.02 Å. At a charge of −1, its 2 nearest Ge (at first 2.43 Å away) move about 0.3 Å inwards, and its 2 nearest Cd (at first 2.63 Å away) move by 0.4 to 0.9 Å inwards.", "At a charge of +1 and 0 a carrier has a wide orbital, which in so small a cell gains up to 0.11 eV too much by exchange with itself, so it may be bound that much less.", "The remaining notes are on the crystal's structure and ground state.", "In r²SCAN+rVV10, a gap as narrow as this crystal's is often half the real one, or less."]}, "run_times": {"this_property": ["Our DFT code, r²SCAN single point, 2 runs (8 atoms): 12 s (48 k-points) and 16 s (200 k-points) on 4 vCPUs (Intel Xeon 6975P-C).", "Our DFT code, r²SCAN single point with band energies, 3 runs (8 atoms): from 11 s (135 k-points, bands at 5 k-points) to 31 s (135 k-points, bands at 172 k-points) on 4 vCPUs, summing to 60 s.", "Our DFT code, HSE06 single point with band energies (8 atoms, 75 k-points, bands at 2 k-points): 69 s on 16 vCPUs (AMD EPYC).", "Our DFT code, r²SCAN DFPT permittivity and Born charges with their ground state (8 atoms, 50 k-points): 1.9 min on 16 vCPUs (AMD EPYC).", "Our DFT code, r²SCAN DFPT Γ-point phonons with their ground state (8 atoms, 50 k-points): 13 min on 16 vCPUs (AMD EPYC).", "pydefect, finite-size charge corrections, 24 runs: 2 to 3 s each on 4 vCPUs, summing to 59 s.", "Its runs, timed or not, include those on the perfect crystal, and the semilocal search for the defect's structures."]}}